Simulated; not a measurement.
{"formula": "Rb2Cu2USe4", "space_group": "C2/m", "property": "altermagnetism and spin splitting", "method": {"name": "r²SCAN+rVV10", "program": "dft", "known_error": "Its classing of a given order agreed with a second analysis for all 137 antiferromagnets in our tests, so it is as sure as the calculated order and structure."}, "notes": ["The values leave out spin–orbit coupling.", "The remaining notes are on the crystal's structure and ground state.", "A partly filled 5f shell has several states in r²SCAN, and a calculation can end in one that is up to 0.1 eV per atom above the lowest, with another gap and another ranking of the magnetic orders.", "The moments on uranium are the spins alone, without the orbital moment, which opposes the spin and is usually as large or larger. The real moments on uranium, and their order, may be quite different, or they may vanish.", "r²SCAN puts the filled 5f levels of uranium too high and the empty ones too low, so the real gap may be much wider than r²SCAN's.", "r²SCAN+rVV10 can choose the wrong magnetic order, or give one to a crystal that really has none."], "caution": "The crystal's structure or ground state is in some doubt; see the notes after the results.", "values": {"is_altermagnet": false, "largest_spin_moment_within_a_sphere_μB": 2.04}, "structure": {"cell": {"a": 14.896, "b": 4.118, "c": 8.035, "beta": 109.19}, "sites": [["Rb", "4i", 0.136, 0, 0.5609], ["Cu", "4i", 0.3192, 0, 0.0137], ["U", "2a", 0, 0, 0], ["Se", "4i", 0.1988, 0, 0.1695], ["Se", "4i", 0.4783, 0, 0.2323]], "relaxed_in": "r²SCAN+rVV10", "starting_structure": "a calculated one from the Alexandria database"}, "ground_state": {"method": "r²SCAN+rVV10", "program": "dft", "energy_above_hull_meV_per_atom": 0, "magnetic_order": "antiferromagnetic"}, "notes_on_the_results": {"notes": ["In the calculated order, spins are parallel out to 4.12 Å, and opposed in all of the U–U pairs at 7.73 Å and in none at 8.04 Å. The real crystal's pattern can be another.", "It isn't an altermagnet, since a translation takes one spin's atoms to the other's, which makes the two spins' bands the same at every k-point. None of the orders that were searched is one.", "The remaining notes are on the crystal's structure and ground state.", "The ground state's band edges weren't searched for again with spin–orbit coupling, so its gap with that may be too wide."]}}